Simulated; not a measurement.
{"formula": "VTe2", "space_group": "C2/m", "property": "lattice thermal conductivity", "of": {"temperature_K": 600}, "method": {"name": "the phonons' Boltzmann equation with three-phonon, four-phonon and isotope scattering but none by electrons or spins, and wave-like tunnelling between branches, on forces from r²SCAN+rVV10", "program": "The DFT code, phono3py 4.13 and FourPhonon 1.3, with our own scripts for the force constants", "known_error": "In our tests near 300 K, some in PBEsol, crystals that were too anharmonic for this method or had imaginary modes came out at 0.3 to 4 times the measured value."}, "notes": ["The forces are those of the ferromagnetic state that was calculated, at 0 K. Heat that the spins carry is left out, and so is their scattering of phonons. That scattering would lower the lattice's part, above all where the spins are disordered. In r²SCAN+rVV10 the crystal has no gap, or one of under 0.1 eV. Heat that electrons carry, which is most of a good metal's, is left out, and so is their scattering of phonons. In our test, InAs, InSb and black phosphorus, whose calculated gaps are under 0.1 eV, came within 13% of their measured conductivities. Cu, TiC and θ-TaN came within 15% of the lattice's part in published calculations that have that scattering, but W was 4 times as high. Al was about 2 to 3.5 times as high as published even without it. TiN, HfN, TaC and NbC, which were checked for their high values, were 4 to 9 times as high as published lattice parts.", "The supercells' electrons are smeared by 0.2 eV, which weakens any anomaly that comes from the Fermi surface.", "Wavevectors q are in the reciprocal axes of the conventional cell.", "The values leave out spin–orbit coupling.", "The remaining notes are on the crystal's structure and ground state.", "r²SCAN+rVV10 can give a metal moments that are too large, or that the real one lacks, and can choose the wrong order.", "r²SCAN's large moments on V made several metals' volumes over 5% too large in our tests."], "caution": "Some of these results are doubtful; see the notes after them.", "structure": {"cell": {"a": 6.256, "b": 3.823, "c": 6.493, "beta": 90.73}, "sites": [["V", "2a", 0, 0, 0], ["Te", "4i", 0.3335, 0, 0.7443]], "relaxed_in": "r²SCAN+rVV10", "starting_structure": "a calculated one from the Materials Project"}, "values": {"conductivity_W_per_m_K": null}, "ground_state": {"method": "r²SCAN+rVV10", "program": "dft", "energy_above_hull_meV_per_atom": 99, "magnetic_order": "ferromagnetic", "kind_of_order_is_decided_in_this_method": false}, "notes_on_the_results": {"notes": ["The conductivity isn't settled, since at 600 K the calculated widths of its phonons are on average 26.6% of their frequencies, counting none as over 100%, and we trust this perturbation theory only up to 8%. The fitted force constants give no imaginary phonon.", "Much of the heat would pass by tunnelling between modes, which this method overestimates in a crystal of weakly bound layers, chains or molecules. The solution itself came to 0.51 W/(m K), as a mean over directions. That and the figures below may be far off, and count as no values. In our tests, crystals that were too anharmonic mostly came out at 0.4 to 0.9 times their measured conductivities, but CuI at 4 times. The force constants were fitted to the forces in 162 randomly displaced supercells, without the long-range forces of Born charges, which need a gap.", "By direction, the solution came to 0.61 W/(m K) along a, 0.57 along b and 0.37 along c. The lowest isn't settled, since much of it is tunnelling between modes, which this method overestimates across weakly bound layers or chains.", "The heat capacity is 1.58 MJ/(m³ K). In displacements as large as classical thermal motion's, the cubic forces are 27% of the harmonic ones. The strongest bonds set that figure, which says little of a loosely held atom. Over all the modes, most of which carry little heat, the phonons' widths are on average 26.6% of their frequencies. Four-phonon collisions make 17% of the scattering of those that carry the heat.", "Half of the heat is carried by phonons below 43 cm⁻¹, and nine tenths below 130, in a spectrum that reaches 267 and whose widest gap runs from 146 to 169. Half is carried by free paths of over 2.2 nm, in modes that hold 1.8% of the heat capacity. Half is carried by phonons that are faster than 2.0 km/s, and half by those that live longer than 1.1 ps. These medians follow whichever modes still carry the heat, so more scattering can raise them.", "By frequency, in steps of 20 cm⁻¹ from zero, the shares of the heat are 23, 24, 23, 9, 3, 4, 6, 0, 1 and 2%, with 5% above 200. By branch, counted from the lowest at each wavevector, the first 6 carry 16, 22, 44, 2, 4 and 4%, and the other 3 together 7%.", "These are the 8 modes with the largest shares of the heat on this mesh of 6,006 wavevectors, each with its number of equivalent wavevectors, its frequency, speed and lifetime, and their joint share: branch 3 at q = (0, 0, 1/11), ×2, 11 cm⁻¹, 2.4 km/s, 69 ps, 4.2%; branch 3 at q = (0, 1/21, 0), ×2, 15 cm⁻¹, 3.5 km/s, 30 ps, 3.5%; branch 3 at q = (0, 1/21, 1/11), ×4, 19 cm⁻¹, 3.1 km/s, 16 ps, 2.8%; branch 2 at q = (0, 0, 1/11), ×2, 8 cm⁻¹, 1.8 km/s, 49 ps, 1.8%; branch 3 at q = (1/13, 0, 1/11), ×2, 17 cm⁻¹, 2.8 km/s, 26 ps, 1.8%; branch 3 at q = (1/13, 0, 0), ×2, 15 cm⁻¹, 3.6 km/s, 11 ps, 1.3%; branch 1 at q = (1/13, 0, 0), ×2, 7 cm⁻¹, 1.9 km/s, 35 ps, 1.2%; branch 3 at q = (0, 1/21, 2/11), ×4, 26 cm⁻¹, 2.4 km/s, 13 ps, 0.9%. The modes nearest Γ also stand for the longer waves that the mesh misses, so their shares, and those of the lowest frequencies, depend on the mesh. The four-phonon rates are sampled at random, so the lifetime and share of a mode that is scattered mostly that way can be far off.", "It would be 17% higher without four-phonon scattering, the same with one isotope of each element, and 1% lower by relaxation times, which treat every collision as resisting the flow. Tunnelling between modes gives 34% of it, or 0.18 W/(m K), which is left out of the shares of the heat above. Tunnelling isn't calculated again for any figure in grains, with one isotope or without four-phonon scattering. Our own correction for the longest sound waves, which phono3py's mesh samples poorly, gives 6% of the conductivity. In grains of 100 nm, whose walls scatter every phonon, it is 0.47 W/(m K), or 92% as much.", "At 600 K its phonons are strongly damped. Heat then also shifts their frequencies, which is left out, and can change the value by a third or more.", "A separate calculation of its harmonic spectrum, by frozen waves, found no imaginary mode at its own wavevectors.", "The remaining notes are on the crystal's structure and ground state.", "The crystal's relaxation began in space group P-3m1 with 3 atoms in the primitive cell, and didn't keep that symmetry.", "The crystal lies 99 meV per atom above another structure of this formula, one built by analogy with a form of MnTe₂, in space group Pa-3.", "The magnetic order is undecided, since the lowest states are too close to rank with confidence."]}, "run_times": {"this_property": ["Drawing of randomly displaced supercells: 1 s on 4 vCPUs (AMD EPYC).", "r²SCAN+rVV10 single point, 166 runs (spin-polarised): from 51 s (18 atoms, 32 k-points) to 5.3 min (30 atoms, 3×3×3 k-mesh) on 16 vCPUs (AMD EPYC), summing to 6.2 h.", "phono3py and FourPhonon, phonon Boltzmann transport with three-phonon scattering and randomly sampled four-phonon processes, after a fit of force constants to given forces (3 atoms, 6,006 three-phonon q-points): 9.2 min on 16 vCPUs (AMD EPYC).", "Together these used 102 vCPU-hours."]}}